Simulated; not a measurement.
{"formula": "Ag3PS4", "space_group": "P-43n", "property": "effective masses", "method": {"name": "r²SCAN without spin–orbit coupling or phonons, as the bare bands' conductivity masses, averaged over each edge's carriers at 300 K", "program": "The DFT code and BoltzTraP2 26.3.1", "known_error": "In our tests against HSE06 with spin–orbit coupling, r²SCAN's mean masses were 8% off for the electrons of 12 semiconductors and 13% off for the holes of nine, which were mostly too light."}, "notes": ["The distance to the next band is the least at one k-point, among the states within 0.1 eV of the edge.", "The remaining notes are on the crystal's structure and ground state.", "r²SCAN puts Cu's and Ag's filled d levels too high, so such a compound's gap is typically 0.6 to 1.1 eV too narrow, and can close."], "structure": {"cell": {"a": 6.926}, "sites": [["Ag", "6c", 0.25, 0.5, 0], ["P", "2a", 0, 0, 0], ["S", "8e", 0.1718, 0.1718, 0.1718]], "relaxed_in": "r²SCAN", "starting_structure": "a calculated one from the Open Quantum Materials Database"}, "values": {"electron_mass_mₑ": 0.25, "electron_density_of_states_mass_mₑ": 0.24, "effective_density_of_conduction_states_at_300_K_per_cm3": 2.9e+18, "conduction_bottom_at": "Γ", "distance_to_the_next_conduction_band_eV": 0.45, "hole_mass_mₑ": 0.88, "hole_density_of_states_mass_mₑ": 2.8, "effective_density_of_valence_states_at_300_K_per_cm3": 1.2e+20, "valence_top_at": "M", "distance_to_the_next_valence_band_eV": 0.0}, "ground_state": {"method": "r²SCAN", "program": "dft", "energy_above_hull_meV_per_atom": 27, "magnetic_order": "none"}, "notes_on_the_results": {"notes": ["The valence band comes within 0.02 eV of its top at Γ too.", "The remaining notes are on the crystal's structure and ground state.", "The crystal lies 27 meV per atom above another structure of this formula, a measured one (COD 1510028) in space group Pmn2_1."]}, "run_times": {"this_property": ["r²SCAN single point with band energies, 2 runs (16 atoms, 32 k-points): 10 s (bands at 18 k-points) and 16 s (bands at 19 k-points) on 4 vCPUs (AMD EPYC).", "r²SCAN single point with band energies, 4 runs (16 atoms, 32 k-points): from 15 s (bands at 94 k-points) to 47 s (bands at 320 k-points) on 16 vCPUs (AMD EPYC), summing to 2.0 min.", "BoltzTraP2, band interpolation and Boltzmann transport (16 atoms, 4 bands, 314 irreducible k-points): 6 s on 4 vCPUs (Intel Xeon).", "Together these used 34 vCPU-minutes."]}}